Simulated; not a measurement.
{"formula": "BaIrPd2In4", "space_group": "R-3m", "property": "electric field gradients and quadrupole couplings", "method": {"name": "r²SCAN", "program": "our DFT code", "known_error": "These runs use's own PAW data, which differ from the ground state's."}, "notes": ["The gradients are for atoms at rest. Vzz is the tensor's principal value of largest size. A coupling is the size of eQVzz/h, for the isotope's tabulated quadrupole moment Q (Stone, IAEA, INDC(NDS)-0833, 2021). A site's number counts its element's sites in the structure's order.", "Spin–orbit coupling is left out, which can move the gradients at and beside Ir and In. In our tests it moved some heavy elements' by next to nothing, and Bi's in Bi₂Se₃ by over half."], "caution": "Some of these results are doubtful; see the notes after them.", "structure": {"cell": {"a": 4.549, "c": 31.205}, "sites": [["Ba", "3a", 0, 0, 0], ["Ir", "3b", 0, 0, 0.5], ["Pd", "6c", 0, 0, 0.2264], ["In", "6c", 0, 0, 0.1359], ["In", "6c", 0, 0, 0.4095]], "relaxed_in": "r²SCAN", "starting_structure": "a calculated one from the Alexandria database"}, "values": {"sites": {"Ba": {"Vzz_1e21_V_per_m2": 1.44, "asymmetry": 0.0, "isotope": "137Ba", "quadrupole_coupling_size_MHz": 8.24, "highest_NQR_line_MHz": 4.12}, "Ir": {"Vzz_1e21_V_per_m2": -2.02, "asymmetry": 0.0, "Vzz_axis": "along c (towards a neighbouring In)", "isotope": "191Ir", "quadrupole_coupling_size_MHz": 40.0, "highest_NQR_line_MHz": 20.0}, "Pd": {"Vzz_1e21_V_per_m2": -1.36, "asymmetry": 0.0, "isotope": "105Pd", "quadrupole_coupling_size_MHz": 21.7, "highest_NQR_line_MHz": 6.52}, "In1": {"Vzz_1e21_V_per_m2": 12.9, "asymmetry": 0.0, "isotope": "115In", "quadrupole_coupling_size_MHz": 241, "highest_NQR_line_MHz": 40.1}, "In2": {"Vzz_1e21_V_per_m2": -12.0, "asymmetry": 0.0, "isotope": "115In", "quadrupole_coupling_size_MHz": 225, "highest_NQR_line_MHz": 37.5}}}, "ground_state": {"method": "r²SCAN", "program": "our DFT code", "energy_above_hull_meV_per_atom": 54, "magnetic_order": "none"}, "notes_on_the_results": {"notes": ["At Ir, a coarser mesh of k-points changes the gradient by 11%.", "By Löwdin's projections in our DFT code, Ir's d orbitals hold 8.28 electrons, and dxy + dx²−y² − (dxz + dyz)/2 − dz² is +0.06, with z along the axis of Vzz. These counts move charge from anions to cations, so they compare only between sites with like neighbours, and to about 0.03 electron. A positive imbalance makes Vzz more positive, but uneven p orbitals, which aren't counted, often outweigh it.", "The gradient at Pd is what is left of large parts that cancel. In our repeats of gradients over 0.3 × 10²¹ V/m² that passed our other checks, our DFT code's and VASP's sizes differed by over a quarter at 3 of 36 sites of Pd.", "The gradient at Ir is less sure than the known error says.", "At Ba, Pd, In1 and In2, a coarser mesh of k-points may change the gradient by up to a quarter, or by 0.04 × 10²¹ V/m² where it is small."]}, "run_times": {"this_property": ["Our DFT code, r²SCAN single point with electric field gradients (8 atoms, 2,700 k-points): 2.8 min on 4 vCPUs (Intel Xeon).", "Our DFT code, r²SCAN single point with electric field gradients on a coarser k-mesh as a check (8 atoms, 1,058 k-points): 31 s on 4 vCPUs (Intel Xeon).", "Our DFT code, r²SCAN single point (8 atoms, 578 k-points): 34 s on 4 vCPUs (AMD EPYC).", "Together these used 15 vCPU-minutes."]}}